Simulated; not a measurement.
{"formula": "Fr2KGdF6", "space_group": "P-1", "property": "Mössbauer parameters", "of": {"nucleus": "155Gd"}, "method": {"name": "r²SCAN", "program": "dft", "known_error": "In our tests its isomer shifts missed 17 measured ones by 0.02 mm/s on average, of a range of 0.7."}, "notes": ["The parameters are for atoms at rest. Velocities are for the γ ray of 86.5 keV. The coupling is eQVzz, for the ground level's tabulated quadrupole moment Q of +1270 mb (Stone, IAEA, INDC(NDS)-0833, 2021).", "The isomer shift is against a source in SmPd₃, from the density at the nucleus by a straight line that is fitted to the measured shifts of 17 sites. Thirteen of those sites are in closely related silicides, and none is in an oxide. In our tests on three metals, Vzz was 0.4 to 1.6 times the measured one.", "Spin–orbit coupling is left out, which can move the gradients at and beside Gd. In our tests it moved some heavy elements' by next to nothing, and Bi's in Bi₂Se₃ by over half.", "The gradients are those of the magnetic state, whose order, uneven filling of the orbitals or slight distortion can give a site a gradient or an asymmetry that the structure's symmetry forbids.", "The remaining notes are on the crystal's structure and ground state.", "The crystal's structure is within 0.1 Å of space group I4/m.", "Nearly all the compounds of Fr from which the hull is built are copies of like elements' compounds, so a missing competing phase is likelier than usual.", "The gap of a halide in r²SCAN is typically 25 to 35% too narrow, by our tests.", "With spin–orbit coupling a gap in r²SCAN is usually too narrow, so it needn't be nearer the real one than the gap without.", "r²SCAN can choose the wrong magnetic order, or give one to a crystal that really has none."], "caution": "The crystal's structure or ground state is in some doubt; see the notes after the results.", "values": {"sites": {"Gd": {"isomer_shift_mm_per_s": 0.54, "quadrupole_coupling_mm_per_s": 0.05, "Vzz_1e21_V_per_m2": 0.12, "asymmetry": 0.22, "Vzz_axis": "at 22° to its shortest bond (to F)"}}}, "structure": {"cell": {"a": 6.766, "b": 6.766, "c": 6.773, "alpha": 60.06, "beta": 60.07, "gamma": 90}, "sites": [["Fr", "2i", 0.2499, 0.7499, 0.5], ["K", "1a", 0, 0, 0], ["Gd", "1e", 0.5, 0.5, 0], ["F", "2i", 0.2515, 0.2862, 1.0005], ["F", "2i", 0.2672, 0.272, 0.4618], ["F", "2i", 0.2888, 0.7506, 0.9953]], "relaxed_in": "r²SCAN", "starting_structure": "a guess, made by putting other elements into another crystal's structure, with its cell estimated from like compounds, by learned potentials and a fit to DFT's volumes"}, "ground_state": {"method": "r²SCAN", "program": "dft", "energy_above_hull_meV_per_atom": 0, "magnetic_order": "ferromagnetic", "kind_of_order_is_decided_in_this_method": false}, "notes_on_the_results": {"notes": ["No hyperfine field is given, since in our tests at Eu and Gd its contact part was 3 to 8 times the whole measured field.", "The remaining notes are on the crystal's structure and ground state.", "The magnetic order is undecided, since the lowest states are too close to rank with confidence."]}, "run_times": {"this_property": ["r²SCAN single point with electric field gradients (10 atoms, 6×6×6 k-mesh, spin-polarised): 56 s on 16 vCPUs (Intel Xeon)."]}}